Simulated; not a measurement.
{"formula": "SrBi3O4I3", "space_group": "I4mm", "property": "effective masses", "method": {"name": "r²SCAN+rVV10 without spin–orbit coupling or phonons, as the bare bands' conductivity masses, averaged over each edge's carriers at 300 K", "program": "The DFT code and BoltzTraP2 26.3.1"}, "notes": ["A carrier's mass is the harmonic mean over directions.", "The distance to the next band is the least at one k-point, among the states within 0.1 eV of the edge.", "Spin–orbit coupling on its heavy atoms can change the masses markedly.", "Values are capped at 50 mₑ. A heavier mass is only rough, and the interpolation's noise can make it far too light.", "Coordinates of k are in the reciprocal axes of the conventional cell.", "The remaining notes are on the crystal's structure and ground state.", "The ground state's two gaps alone don't show whether spin–orbit coupling has inverted the bands.", "With spin–orbit coupling a gap in r²SCAN+rVV10 is usually too narrow, unless the bands are inverted, so it needn't be nearer the real one than the gap without."], "caution": "Some of these results are doubtful; see the notes after them.", "values": {"electron_mass_mₑ": 0.29, "electron_masses_by_direction_mₑ": {"in the ab plane": 0.2, "along c": 7.5}, "electron_density_of_states_mass_mₑ": 0.47, "effective_density_of_conduction_states_at_300_K_per_cm3": 8e+18, "conduction_bottom_at": "zone-boundary point k = (0, 0, 1)", "distance_to_the_next_conduction_band_eV": 0.7, "hole_mass_mₑ": 1.0, "hole_masses_by_direction_mₑ": {"in the ab plane": 0.67, "along c": "over 50"}, "hole_density_of_states_mass_mₑ": 4.7, "effective_density_of_valence_states_at_300_K_per_cm3": 2.5e+20, "valence_top_at": "zone-boundary point k = (0.5, 0, 0.5)", "distance_to_the_next_valence_band_eV": 0.39}, "structure": {"cell": {"a": 4.02, "c": 31.905}, "sites": [["Sr", "2a", 0, 0, 0], ["Bi", "2a", 0, 0, 0.2799], ["Bi", "2a", 0, 0, 0.4253], ["Bi", "2a", 0, 0, 0.7042], ["O", "4b", 0, 0.5, 0.244], ["O", "4b", 0, 0.5, 0.4543], ["I", "2a", 0, 0, 0.1504], ["I", "2a", 0, 0, 0.5583], ["I", "2a", 0, 0, 0.8409]], "relaxed_in": "r²SCAN+rVV10", "starting_structure": "a calculated one from the Materials Project"}, "ground_state": {"method": "r²SCAN+rVV10", "program": "dft", "energy_above_hull_meV_per_atom": 49, "magnetic_order": "none"}, "notes_on_the_results": {"notes": ["Holes, whose edge lies at the zone-boundary point k = (0.5, 0, 0.5): 0.67 mₑ in the ab plane and over 44000 along c, with a harmonic mean of 1.00. Their density-of-states mass, with all bands and valleys, is 4.66 mₑ. At the edge's own wavevector, the next band lies 0.66 eV lower. Among the states within 0.1 eV of the edge, that vertical distance falls to about 0.39 eV.", "Spin–orbit coupling may invert these bands, which would make these masses false.", "The remaining notes are on the crystal's structure and ground state.", "In r²SCAN+rVV10, a gap as narrow as this crystal's is often half the real one, or less."], "on_the_method": {"known_error": "Spin–orbit coupling takes much of this crystal's gap, so these masses can be far off, which our tests don't cover."}}, "run_times": {"this_property": ["r²SCAN+rVV10 single point with band energies, 2 runs (11 atoms, 81 k-points): 17 s (bands at 1 k-point) and 44 s (bands at 30 k-points) on 4 vCPUs (Intel Xeon).", "r²SCAN+rVV10 single point with band energies, 5 runs (11 atoms, 81 k-points): from 28 s (bands at 247 k-points) to 96 s (bands at 320 k-points) on 16 vCPUs (Intel Xeon), summing to 4.0 min.", "BoltzTraP2, band interpolation and Boltzmann transport (11 atoms, 3 bands, 605 irreducible k-points): 12 s on 4 vCPUs (AMD EPYC).", "Together these used 69 vCPU-minutes."]}}